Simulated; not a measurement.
{"formula": "Ti3RuO8", "space_group": "Immm", "property": "Raman spectrum", "method": {"name": "harmonic modes at Γ, from force constants by displacements in r²SCAN", "program": "The DFT code, with our own scripts for the modes and their symmetries", "known_error": "In our tests on 8 metals, half of 23 measured Raman lines were met within 2.1%, but three were 13 to 15% off."}, "notes": ["Only a few kinds of bond are examined in naming a mode's motion, so it may also stretch others.", "The lines' areas aren't calculated.", "Scattering by magnons is left out.", "The k-points can move a metal's low modes far: in our tests a denser mesh raised one by half in one metal, and made a large imaginary one real in another.", "Wavevectors q are in the reciprocal axes of the conventional cell.", "The remaining notes are on the crystal's structure and ground state.", "Without a U, r²SCAN can turn an insulating oxide or halide with moments into a metal.", "r²SCAN can give a metal moments that are too large, or that the real one lacks, and can choose the wrong order."], "caution": "Some of these results are doubtful; see the notes after them.", "structure": {"cell": {"a": 5.95, "b": 6.478, "c": 6.536}, "sites": [["Ti", "2a", 0, 0, 0], ["Ti", "4f", 0.2461, 0.5, 0], ["Ru", "2b", 0, 0.5, 0.5], ["O", "4g", 0, 0.3064, 0], ["O", "4h", 0, 0.1983, 0.5], ["O", "8m", 0.2426, 0, 0.1994]], "relaxed_in": "r²SCAN", "starting_structure": "an ordered model of a disordered alloy, made by putting other elements into a structure from the Materials Project or the Crystallography Open Database and relaxing it with the learned potential PET-OMat"}, "values": {"lines_allowed_by_symmetry": 15, "strongest_line_cm-1": null, "strongest_line_percent_of_area": null, "strongest_line_efficiency_1e-9_per_cm_per_sr": null, "total_efficiency_1e-9_per_cm_per_sr": null, "lines": [{"frequency_cm-1": 88, "symmetry": "B1g", "kinetic_energy_and_motion": "Ti 100%"}, {"frequency_cm-1": 140, "symmetry": "B3g", "kinetic_energy_and_motion": "O 100%"}, {"frequency_cm-1": 143, "symmetry": "B1g", "kinetic_energy_and_motion": "O 100%"}, {"frequency_cm-1": 257, "symmetry": "B2g", "kinetic_energy_and_motion": "Ti 98%"}, {"frequency_cm-1": 281, "symmetry": "B3g", "kinetic_energy_and_motion": "O 100%"}, {"frequency_cm-1": 419, "symmetry": "B3g", "kinetic_energy_and_motion": "O 100%"}, {"frequency_cm-1": 427, "symmetry": "B1g", "kinetic_energy_and_motion": "O 100%; stretches Ti–O"}, {"frequency_cm-1": 455, "symmetry": "Ag", "kinetic_energy_and_motion": "Ti 77%, O 23%; stretches Ti–O"}, {"frequency_cm-1": 462, "symmetry": "B1g", "kinetic_energy_and_motion": "O 100%; stretches Ti–O"}, {"frequency_cm-1": 481, "symmetry": "B2g", "kinetic_energy_and_motion": "O 100%; stretches Ti–O"}, {"frequency_cm-1": 484, "symmetry": "Ag", "kinetic_energy_and_motion": "O 79%, Ti 21%"}, {"frequency_cm-1": 548, "symmetry": "B2g", "kinetic_energy_and_motion": "O 98%; stretches Ru–O and Ti–O"}, {"frequency_cm-1": 591, "symmetry": "Ag", "kinetic_energy_and_motion": "O 100%; stretches Ti–O"}, {"frequency_cm-1": 699, "symmetry": "Ag", "kinetic_energy_and_motion": "O 98%; stretches Ti–O and Ru–O"}, {"frequency_cm-1": 794, "symmetry": "Ag", "kinetic_energy_and_motion": "O 100%; stretches Ti–O"}], "optical_modes_by_where_symmetry_allows_them": {"Raman": "5Ag + 4B1g + 3B2g + 3B3g", "infrared": "6B1u + 5B2u + 6B3u", "neither Raman nor infrared": "Au"}}, "ground_state": {"method": "r²SCAN", "program": "dft", "energy_above_hull_meV_per_atom": 46, "magnetic_order": "antiferromagnetic"}, "notes_on_the_results": {"notes": ["In r²SCAN the crystal has no gap, so any laser would be in resonance.", "The lowest frequency is too near zero to tell whether the crystal would distort, since for such a vibration a real one under 60 cm⁻¹ can't be told from an imaginary one.", "An imaginary mode, B3u at 28i cm⁻¹, isn't Raman-active, and so isn't among the lines.", "Its harmonic spectrum, by frozen waves, has a mode of 92i cm⁻¹ at q = (0, 1/2, 1/2), so the crystal may distort at 0 K, and all of this is for the undistorted structure. r²SCAN can invent an imaginary mode in a magnetic metal: in our test it gave a stable ferromagnet (hcp Co) a large one, in two programs.", "The remaining notes are on the crystal's structure and ground state.", "The ground state leaves out spin–orbit coupling, which is strong on Ru, and can change or remove the moments, and with them the order and any gap."]}, "run_times": {"this_property": ["r²SCAN finite-difference Γ-point phonons with their ground state (24 atoms, 360 k-points, spin-polarised): 39 min on 16 vCPUs (AMD EPYC)."]}}